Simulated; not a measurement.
{"formula": "La5Y", "space_group": "P4/mmm", "property": "orbital make-up of the electronic states", "method": {"name": "r²SCAN, with Löwdin's projections of the states", "program": "our DFT code", "known_error": "In our tests on 61 crystals, our DFT code and VASP agreed within 0.05 eV on a centre and 1 point on a share nine times in ten, but another choice of orbitals often changes a share by 10 to 60% of itself, and typically moves a centre by 0.1 eV, or by 0.3 for an early metal's d and 0.7 for a metal's p."}, "notes": ["Our DFT code projects the states on free atoms' orbitals, made orthogonal by Löwdin's method, and our own script averages over energy, so counts and shares are approximate.", "The remaining notes are on the crystal's structure and ground state.", "r²SCAN can give a metal moments that are too large, or that the real one lacks, and can choose the wrong order."], "structure": {"cell": {"a": 3.77, "c": 15.917}, "sites": [["La", "1a", 0, 0, 0], ["La", "2g", 0, 0, 0.3347], ["La", "2h", 0.5, 0.5, 0.1687], ["Y", "1d", 0.5, 0.5, 0.5]], "relaxed_in": "r²SCAN", "starting_structure": "a calculated one from the Alexandria database"}, "values": {"filled_shells": null, "shares_at_the_fermi_level_percent": null}, "ground_state": {"method": "r²SCAN", "program": "our DFT code", "energy_above_hull_meV_per_atom": 0, "magnetic_order": "antiferromagnetic"}, "notes_on_the_results": {"notes": ["A run for this analysis departs from the ground state's: the energy differs by over 25 meV per atom and a moment differs by 0.63 μB. So one of the two isn't converged, or they are in different states. For that reason its figures, which follow, don't count as the crystal's values. Filled states per atom, of the shells that this analysis covers, with their centre, and in brackets their mean energies around the 10% and the 90% mark: La 5d, 2.3 electrons at −0.84 eV (−1.62 to −0.15); La 4f, 0.1 electrons at −0.51 eV (−1.22 to −0.06); Y 4d, 1.8 electrons at −0.70 eV (−1.63 to −0.11). Energies are from the Fermi level, and states are counted down to −12 eV, or −17 for La 5d and Y 4d. A shell may have gaps between its marks, and a little weight in a distant band can pull either one far out. The d shells of La and Y are wide enough to take in part of their neighbours' states, so their counts can be too high. The f shell of La is empty in the free atom, so what is counted in it is mixed in from other states, and depends much on the projection.", "A run for this analysis departs from the ground state's: the energy differs by over 25 meV per atom and a moment differs by 0.63 μB. So one of the two isn't converged, or they are in different states. For that reason its figures, which follow, don't count as the crystal's values. States at the Fermi level, per eV and per atom of each element: La 5d 0.886, La 4f 0.096 and Y 4d 1.032. So the states there are 68% La 5d, 7% La 4f, 16% Y 4d and 8% in other orbitals. The d shells of La and Y are wide enough to take in part of their neighbours' states, so their shares can be too high. The f shell of La is empty in the free atom, so its share depends much on the projection. All the states, of both spins, per eV and atom: 1.081 at the Fermi level. Below it they average 1.724 over 0.3 eV and 1.572 over 1.5 eV, and above it 1.668 and 1.713. Averaged over about 0.1 eV, the curve that gives those means has 1.744 at its own Fermi level, so the figures at the Fermi level depend much on how the states are smeared and sampled. Within 1.5 eV of the Fermi level, and averaged over about 0.1 eV, that density is highest (1.95) at +0.90 eV. It is lowest (1.22) at −1.40 eV."]}, "run_times": {"this_property": ["Our DFT code, r²SCAN single point with density of states, 4 runs (24 atoms, 507-point k-mesh for the density of states, spin-polarised): from 5.2 min to 10 min (both of those: 147 k-points) on 16 vCPUs, summing to 32 min."]}}